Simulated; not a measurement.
{"formula": "Na2ZnP2O7", "space_group": "P4_2/mnm", "property": "lattice thermal conductivity", "of": {"temperature_K": 300}, "method": {"name": "harmonic phonons by finite displacements in r²SCAN", "program": "Our DFT code for the forces and phonopy 4.13 for the interpolation, with our own scripts for the force constants and sums", "known_error": "In our tests of r²SCAN, 11 of 136 crystals with a measured structure had an imaginary mode, and in 7 crystals whose lowest mode was at 20i to 73i cm⁻¹, VASP's lay within 9 cm⁻¹ of it."}, "notes": ["The remaining notes are on the crystal's structure and ground state.", "A real form can lie above another if it is made at high pressure or temperature. DFT can also misrank two forms, as r²SCAN puts rutile above anatase, and hcp Co above bcc.", "The gap in r²SCAN is typically 20 to 30% too narrow, by our tests."], "caution": "Some of these results are doubtful; see the notes after them.", "structure": {"cell": {"a": 7.717, "c": 10.242}, "sites": [["Na", "4f", 0.1442, 0.1442, 0], ["Na", "4g", 0.3066, 0.6934, 0], ["Zn", "4d", 0, 0.5, 0.25], ["P", "8j", 0.3612, 0.3612, 0.2096], ["O", "4e", 0, 0, 0.3476], ["O", "8j", 0.3633, 0.3633, 0.3561], ["O", "16k", 0.0808, 0.692, 0.3547]], "relaxed_in": "r²SCAN", "starting_structure": "a calculated one from the Materials Project"}, "values": {"conductivity_W_per_m_K": null}, "ground_state": {"method": "r²SCAN", "program": "our DFT code", "energy_above_hull_meV_per_atom": 9, "magnetic_order": "none"}, "notes_on_the_results": {"notes": ["No conductivity was calculated, since the Boltzmann equation needs every phonon to be real.", "There are imaginary modes at 6 of the 6 wavevectors that were calculated. The lowest calculated mode is 97i cm⁻¹ at X. It has 93% of its kinetic energy on O, and moves the atoms mostly perpendicular to c. O moves furthest. So the crystal would distort at 0 K, unless zero-point motion prevents it. Heat can make such a structure stable, which harmonic phonons can't show.", "The remaining notes are on the crystal's structure and ground state.", "The crystal lies 9 meV per atom above another structure of this formula, one from the Materials Project in space group P2_1/c."]}, "run_times": {"this_property": ["Our DFT code, r²SCAN single point (48 atoms, 32 k-points): 38 s on 4 vCPUs (AMD EPYC).", "Our DFT code, r²SCAN single point, 92 runs: from 17 s (48 atoms, 32 k-points) to 56 s (96 atoms, 16 k-points) on 16 vCPUs, summing to 59 min.", "Our DFT code, r²SCAN DFPT permittivity and Born charges with their ground state (48 atoms, 3×3×3 k-mesh, further k-points of its own for the field's response): 38 s on 16 vCPUs (AMD EPYC).", "phonopy, phonon spectrum and thermal properties from given force constants (48 atoms): 9 s on 4 vCPUs (AMD EPYC).", "phonopy, phonon density of states from given force constants (48 atoms): 3 s on 4 vCPUs (AMD EPYC).", "Together these used 16 vCPU-hours."]}}